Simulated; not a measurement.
{"formula": "AgVF6", "space_group": "C2/m", "property": "quasiparticle band gap", "method": {"name": "G₀W₀ from r²SCAN with the DFT code's correction for the incomplete basis, without phonons or spin–orbit coupling, but for the values that name the coupling", "program": "The DFT code, with the basis correction from", "known_error": "In our tests on 28 compounds of Ti, V or Cr, G₀W₀ from r²SCAN with the basis correction and the self-energy's diagonal alone missed 9 measured band gaps by 0.3 eV on average (by 6% in the median) and by 0.9 at worst, and was too wide in 7 and too narrow in 2. It lay from 0.27 eV below to 2.61 eV above the 19 measured optical gaps, which excitons can lower, and differed from them by 32% in the median. Spin–orbit coupling was included in 24 of those tests. We have no test on halides of early transition metals."}, "notes": ["For the gap with spin–orbit coupling, each band edge is moved as the coupling moves it in r²SCAN.", "Excitons absorb light below this gap: in our calculations on halides by 0.1 eV in a network with a narrow gap, as in PbI₂, and by 0.5 to 2.3 eV where the gap is wide or the complexes are separate, as in NaCl, LiF and Cs₂TiBr₆.", "Coordinates of k are in the reciprocal axes of the conventional cell."], "caution": "The crystal's structure or ground state is in some doubt; see the notes after the results.", "values": {"band_gap_eV": 2.29, "gap_type": "direct, or nearly so", "valence_top_at": "zone-boundary point k = (1, 0, −0.5)", "conduction_bottom_at": "zone-boundary point k = (1, 0, −0.5)", "least_direct_gap_eV": 2.29, "numerical_error_eV": 0.25, "quasiparticle_weight_at_valence_top": 0.56, "quasiparticle_weight_at_conduction_bottom": 0.58, "gap_between_the_same_states_in_r²SCAN_eV": 1.1, "gap_between_the_same_states_with_bare_exchange_eV": 14.7, "band_gap_with_spin_orbit_eV": 2.24, "least_direct_gap_with_spin_orbit_eV": 2.24}, "structure": {"cell": {"a": 8.079, "b": 6.165, "c": 5.184, "beta": 116.81}, "sites": [["Ag", "2a", 0, 0, 0], ["V", "2d", 0, 0.5, 0.5], ["F", "4i", 0.271, 0, 0.4714], ["F", "8j", 0.0702, 0.2954, 0.7736]], "relaxed_in": "r²SCAN", "starting_structure": "a calculated one, made by putting other elements into a structure from the Materials Project or the Crystallography Open Database and relaxing it with the learned potential PET-OMat"}, "ground_state": {"method": "r²SCAN", "program": "dft", "energy_above_hull_meV_per_atom": 9, "band_gap_eV": 1.1, "magnetic_order": "none"}, "notes_on_the_results": {"notes": ["Other k-points, in another valley or along a flat band, lie so near an edge in energy that whether the gap is direct is too close to tell. Taken at face value, the valence band is about as high at a point near k = (0.73, 0, −0.56) as at the zone-boundary point k = (1, 0, −0.5), and the conduction band is 0.01 eV higher at the zone-boundary point k = (1, 0, 0) than at the zone-boundary point k = (1, 0, −0.5).", "On 144 k-points, with the screening and the empty bands cut off at 100 eV, G₀W₀'s gap is an unconverged 2.51 eV between the final edge states. Extrapolating the mesh, from 64 and 144 points, changes that by 0.00 eV. The DFT code's own correction for the incomplete basis, taken from two further runs on that finer mesh, one without it and one with it and with the program's own choice of bands and screening cutoff, changes it by −0.21 eV. The numerical error is about ±0.25 eV, mostly from the basis. The basis's share of that error isn't measured for this crystal, but is taken as 40% of the correction, and at least 0.25 eV.", "With a quasiparticle's weight this low, the one-step correction is unreliable.", "The compact d levels of Ag and V converge very slowly with the basis in GW, so where they form a band edge, the gap rests on the DFT code's correction for that basis, and may be off by a few tenths of an eV. Its accuracy isn't established for V, where the error may be larger.", "As is usual, this G₀W₀ takes only the self-energy's diagonal, and linearises the quasiparticle equation. The weights Z are from the runs without the basis correction.", "The DFT code gives the quasiparticle levels and their correction for the basis, and our own scripts extrapolate them in k-points and interpolate them onto a denser mesh of k-points.", "The remaining notes are on the crystal's structure and ground state.", "The crystal's relaxation moved far from the starting structure.", "The crystal lies 9 meV per atom above another structure of this formula, one from Alexandria in space group R-3."]}, "run_times": {"this_property": ["G₀W₀@r²SCAN quasiparticle energies with their ground state (8 atoms, 4×4×4 k-mesh, 299 bands, 100 eV screening cutoff): 24 s on 4 vCPUs (AMD EPYC).", "G₀W₀@r²SCAN quasiparticle energies with their ground state (8 atoms, 144 k-points, 299 bands, 100 eV screening cutoff): 28 s on 16 vCPUs (AMD EPYC).", "r²SCAN single point with band energies (8 atoms, 80 k-points, bands at 56 k-points): 7 s on 4 vCPUs (AMD EPYC).", "G₀W₀@r²SCAN quasiparticle energies without the basis correction, with their ground state (8 atoms, 144 k-points, 299 bands, 100 eV screening cutoff): 5.5 min on 4 vCPUs (Intel Xeon).", "G₀W₀@r²SCAN quasiparticle energies with the basis correction, with their ground state (8 atoms, 144 k-points, 201 bands, 100 eV screening cutoff): 6.0 min on 4 vCPUs (Intel Xeon).", "r²SCAN+SOC single point with band energies (8 atoms, 80 k-points, with a search for the band edges over many further k-points): 7 s on 16 vCPUs (AMD EPYC).", "Together these used 57 vCPU-minutes."]}}